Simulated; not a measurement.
{"formula": "KO2", "space_group": "C2/c", "property": "phonon spectrum", "method": {"name": "harmonic phonons by finite displacements in r²SCAN", "program": "Our DFT code for the forces and phonopy 4.13 for the interpolation, with our own scripts for the force constants and sums", "known_error": "In our tests of r²SCAN, 11 of 136 crystals with a measured structure had an imaginary mode, and in 7 crystals whose lowest mode was at 20i to 73i cm⁻¹, VASP's lay within 9 cm⁻¹ of it."}, "notes": ["The force constants are from frozen waves at 6 distinct wavevectors, on a superlattice that is at least 8 Å across.", "The LO–TO splitting is from Born charges and ε∞ found by perturbation theory in our DFT code with PBEsol, on the crystal as relaxed in PBEsol, so the longitudinal modes and the highest frequency are less sure than the rest.", "The zone's boundary is listed only where a wave doubles the cell.", "The dispersion's lines are in the reciprocal axes of the conventional cell, and run from Γ up to the wave that doubles the primitive cell. A point with * is interpolated, which is least sure for the lowest branches, and can make a real mode imaginary. At ζ = 0 the longitudinal modes have their shift for that direction. On a superlattice under 10 Å across, a low mode with * can be off by half or more, as one was in our test of HfVGe. A mode with * that lies below the lowest calculated one may be the interpolation's own error.", "A negative frequency is an imaginary one.", "Wavevectors q are in the reciprocal axes of the conventional cell.", "The remaining notes are on the crystal's structure and ground state.", "Where the moments lie on non-metals, the gap in r²SCAN can be far narrower than a hybrid functional's.", "r²SCAN can choose the wrong magnetic order, or give one to a crystal that really has none."], "caution": "Some of these results are doubtful; see the notes after them.", "values": {"has_imaginary_modes": true, "most_imaginary_frequency_cm-1": -58, "most_imaginary_at": "q = (1, 0, 0)", "highest_frequency_cm-1": 1202, "optical_frequencies_at_gamma_cm-1": [-17, 19, 45, 76, 121, 125, 130, 171, 174, 257, 261, 276, 277, 1199, 1202], "frequencies_at_zone_boundary_cm-1": {"q = (1, 0, 0)": [-58, 21, 22, 60, 60, 63, 142, 154, 156, 157, 202, 216, 225, 233, 273, 277, 1198, 1199], "q = (1/2, 1/2, 1/2)": [-49, 17, 48, 78, 88, 98, 114, 138, 145, 148, 171, 193, 225, 260, 272, 274, 1164, 1165], "q = (1, 0, 1/2)": [-39, -39, 51, 51, 77, 77, 120, 120, 170, 170, 198, 198, 239, 239, 275, 275, 1200, 1200], "q = (1/2, 1/2, 0)": [-35, 46, 58, 63, 81, 105, 115, 128, 146, 147, 174, 191, 224, 260, 272, 274, 1162, 1168], "q = (0, 0, 1/2)": [14, 14, 36, 36, 53, 53, 65, 65, 149, 149, 208, 208, 259, 259, 276, 276, 1199, 1199]}, "dispersion_cm-1": {"(ζ, 0, 0)": {"ζ = 0": [-16, 0, 0, 0, 19, 56, 76, 121, 125, 130, 174, 195, 261, 276, 277, 299, 1199, 1202], "ζ = 1/4*": [-14, -3, 26, 27, 50, 62, 95, 109, 124, 142, 173, 193, 257, 276, 276, 294, 1199, 1201], "ζ = 1/2*": [-31, -8, 41, 45, 47, 86, 114, 133, 134, 150, 170, 187, 249, 275, 276, 281, 1199, 1201], "ζ = 3/4*": [-50, 13, 31, 57, 58, 67, 141, 144, 155, 163, 185, 186, 240, 255, 274, 277, 1198, 1200], "ζ = 1": [-58, 21, 22, 60, 60, 63, 142, 154, 156, 157, 202, 216, 225, 233, 273, 277, 1198, 1199]}, "(0, ζ, 0)": {"ζ = 0": [-17, 0, 0, 0, 45, 53, 76, 121, 125, 130, 171, 175, 257, 261, 276, 277, 1199, 1202], "ζ = 1/4*": [-53, -47, -38, 52, 68, 70, 85, 102, 122, 123, 169, 176, 254, 256, 277, 281, 1181, 1185], "ζ = 1/2*": [-27, 20, 36, 85, 103, 117, 118, 132, 136, 149, 163, 166, 246, 250, 273, 276, 1162, 1168], "ζ = 3/4*": [-53, -49, 31, 69, 82, 114, 129, 131, 156, 156, 166, 183, 218, 220, 272, 276, 1180, 1184], "ζ = 11/12*": [-60, -39, 36, 58, 60, 83, 140, 151, 155, 157, 194, 208, 219, 226, 273, 277, 1196, 1197], "ζ = 1": [-58, 21, 22, 60, 60, 63, 142, 154, 156, 157, 202, 216, 225, 233, 273, 277, 1198, 1199]}, "(0, 0, ζ)": {"ζ = 0": [0, 0, 0, 14, 19, 46, 76, 121, 125, 130, 174, 236, 258, 261, 276, 277, 1199, 1202], "ζ = 1/8*": [6, 14, 15, 21, 21, 45, 75, 108, 123, 149, 173, 234, 258, 260, 276, 277, 1199, 1201], "ζ = 1/4*": [11, 13, 25, 28, 39, 44, 70, 91, 129, 166, 172, 229, 258, 260, 276, 277, 1199, 1201], "ζ = 3/8*": [13, 13, 31, 40, 42, 54, 63, 77, 138, 159, 191, 221, 258, 259, 276, 276, 1199, 1200], "ζ = 1/2": [14, 14, 36, 36, 53, 53, 65, 65, 149, 149, 208, 208, 259, 259, 276, 276, 1199, 1199]}}, "density_of_states": {"bin_width_cm-1": 100, "percent_of_modes": [24, 33, 22, 0, 0, 0, 0, 0, 0, 0, 0, 11, 0], "percent_imaginary": 9.4}, "mean_frequency_cm-1": null, "zero_point_energy_meV_per_atom": null, "vibrational_entropy_J_per_K_mol_atoms": null, "isochoric_heat_capacity_J_per_K_mol_atoms": null}, "measured": ["Measured on KO2 (I4/mmm): highest zone-centre phonon 1146 cm⁻¹ (single crystal, Raman).", "Measured on KO2 (I4/mmm): highest zone-centre phonon 1145 cm⁻¹ (powder, 295 K, Raman)."], "structure": {"cell": {"a": 9.471, "b": 4.127, "c": 7.445, "beta": 127.82}, "sites": [["K", "4c", 0.25, 0.25, 0], ["O", "8f", 0.0472, 0.1367, 0.5442]], "relaxed_in": "r²SCAN", "starting_structure": "a calculated one from the Materials Project"}, "ground_state": {"method": "r²SCAN", "program": "our DFT code", "energy_above_hull_meV_per_atom": 56, "magnetic_order": "antiferromagnetic", "kind_of_order_is_decided_in_this_method": false}, "notes_on_the_results": {"notes": ["There are imaginary modes at 5 of the 6 wavevectors that were calculated. The lowest calculated mode is 58i cm⁻¹ at the zone-boundary point q = (1, 0, 0). It has 94% of its kinetic energy on K. K moves furthest. So the crystal would distort at 0 K, unless zero-point motion prevents it. Heat can make such a structure stable, which harmonic phonons can't show.", "The optical frequencies at Γ are without the shift of the longitudinal modes, which takes none above the highest.", "The sums over the modes don't count as values, since they need every mode to be real. With every imaginary mode, which is 9.4% of all, taken as a real one of the same size, the sums over the zone give a mean frequency of 255 cm⁻¹, a zero-point energy of 47.5 meV per atom, and at 298 K an entropy of 37.1 and a heat capacity of 21.4 J/(K·mol of atoms). The lowest gap in the spectrum runs from 312 to 1162 cm⁻¹.", "The forces are those of its calculated antiferromagnetic order at 0 K.", "The remaining notes are on the crystal's structure and ground state.", "The crystal lies 56 meV per atom above another structure of this formula, one built by analogy with a form of NaO₂, in space group Immm.", "Another structure of this formula, a measured one (COD 2310803) in space group I4/mmm, lies 43 meV per atom below the crystal.", "The magnetic order is undecided, since the lowest states are too close to rank with confidence.", "The gap depends on the order: in r²SCAN and on the same k-points, another state, with a net moment of 1.0 μB per formula unit, has a gap that is 0.27 eV narrower."]}, "run_times": {"this_property": ["Our DFT code, r²SCAN single point, 52 runs (spin-polarised): from 6 s (12 atoms, 120 k-points) to 62 s (24 atoms, 60 k-points) on 16 vCPUs, summing to 21 min.", "Our DFT code, PBEsol single point, 2 runs (12 atoms, spin-polarised): 6 s (36 k-points) and 14 s (168 k-points) on 4 vCPUs (Intel Xeon).", "Our DFT code, PBEsol relaxation (12 atoms, 80 k-points, spin-polarised, 7 steps): 5 s on 16 vCPUs (AMD EPYC).", "Our DFT code, PBEsol single point with band energies, 3 runs (12 atoms, 168 k-points, spin-polarised): from 7 s (bands at 15 k-points) to 29 s (bands at 182 k-points) on 16 vCPUs (Intel Xeon), summing to 47 s.", "Our DFT code, PBEsol DFPT permittivity and Born charges with their ground state (12 atoms, 168 k-points, further k-points of its own for the field's response, spin-polarised): 79 s on 16 vCPUs (Intel Xeon).", "phonopy, phonon spectrum and thermal properties from given force constants (6 atoms): 3 s on 4 vCPUs (Intel Xeon).", "phonopy, phonon density of states from given force constants (6 atoms): 2 s on 4 vCPUs (Intel Xeon).", "phonopy, phonon dispersion from given force constants (6 atoms): 1 s on 4 vCPUs (Intel Xeon).", "Together these used 6.2 vCPU-hours."]}}